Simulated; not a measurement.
{"formula": "BiFeO3", "space_group": "R3c", "property": "the elastic constants, and the bulk, shear and Young's moduli", "method": {"name": "small strains, starting from the crystal as relaxed in vdW-DF-cx", "program": "VASP 6.6.1", "run_in": "vdW-DF-cx", "as_run": ["VASP strained the relaxed crystal, in vdW-DF-cx."], "by_quantity": ["bulk modulus: vdW-DF-cx, Hill's mean"], "in_general": "The cell is strained slightly along each independent direction, its atoms are relaxed, and the elastic constants are read from the stresses, in the ground state's own method and magnetic order. The moduli are Hill's means for a dense polycrystal at 0 K. They say how a perfect crystal gives at first, and nothing of when it yields or breaks. Our DFT code, VASP or ABINIT gives the forces and stresses, and our own scripts fit the constants to them. Outside our DFT code they also relax the atoms, and they correct VASP's stress for its cutoff."}, "notes": ["VASP strained the relaxed crystal, in vdW-DF-cx."], "caution": "Some of these results are doubtful; see the notes after them.", "structure": {"cell": {"a": 5.561, "c": 13.636}, "sites": [["Bi", "6a", 0, 0, 0], ["Fe", "6a", 0, 0, 0.2281], ["O", "18b", 0.1023, 0.3506, 0.2917]], "relaxed_in": "vdW-DF-cx", "starting_structure": "a measured one from the Crystallography Open Database"}, "values": {"bulk_modulus_in_GPa": 118, "shear_modulus_in_GPa": 40, "Young's_modulus_in_GPa": 108}, "notes_on_the_results": {"notes": ["Elastic constants in GPa (atoms relaxed under strains of about 1%, x along a and y in the plane of a and b, averaged over magnetic domains): C₁₁ = 225, C₁₂ = 136, C₁₃ = 62.4, C₃₃ = 147, C₄₄ = 38.8, C₁₄ = 22.1.", "A polycrystal, by Hill's mean: bulk modulus 118 GPa, shear modulus 40.1 GPa, Young's modulus 108 GPa, Poisson's ratio 0.35. The crystal is so anisotropic that the mean is only a rough guide, since Reuss's and Voigt's bounds put the shear modulus between 33.3 and 47.0 GPa."]}, "run_times": {"this_calculation": ["The learned potential PET-OMat, finite-difference Hessian to precondition DFT's relaxation, 9 runs (10 atoms): 10 to 20 s each on 4 vCPUs, summing to 2.1 min.", "VASP, vdW-DF-cx relaxation in a fixed cell for the elastic constants, 9 runs (10 atoms, 432 k-points, spin-polarised): from 11 min (2 steps) to 51 min (4 steps) on 16 vCPUs, summing to 4.1 h.", "Together these used 65 vCPU-hours."]}}